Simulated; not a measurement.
{"fragment": "SiH2Cl", "formula": "SiH2Cl", "covered_by": "I*, 8 in the cell, or 5.2 a nm²", "face": "NbSi₂(10-12)", "about": "Part of a network of reactions for the thermal atomic layer deposition of NbSi2 on itself. The slab was cut from the crystal at rev-vdW-DF2's lattice (a = 4.810, c = 6.607 Å), and is 7.6 Å thick, with its lowest 52% of atoms held and Si outermost. In rev-vdW-DF2 it had the lowest surface energy, by only 1 to 3%, of 24 endings of 6 low-index faces that aren't polar, each in its smallest cell, at chemical potentials midway between those of the film's equilibria with its two neighbouring solids. In rev-vdW-DF2's tests of this slab with Cl, CO and an adatom, a finer k-mesh than the energies' moved an energy of adsorption by up to 0.006 eV (0.5%), a wider cell (where the site was the same) by 0.01 eV (1.0%), and more held layers by 0.03 eV (2.5%), where the percentages are of those energies' mean size.", "method": "Plane-wave PAW DFT in our DFT code. rev-vdW-DF2 made the structures and vibrations, from starts that learned potentials proposed, and r²SCAN+rVV10, optB88-vdW and RPBE are single points on those structures. optB88-vdW is close kin to rev-vdW-DF2, so their agreement shows little. RPBE has no dispersion, so it binds large fragments too weakly, to the slab and to each other. A star marks what is adsorbed. Energies are electronic, with no zero-point energy unless they say so. PET-MAD ran with D3 dispersion. The slab is Nb27Si60, with its lowest 45 atoms held, in a cell of 1.53 nm² by 25 Å, with a dipole correction. Its k-mesh is 2×2 shifted for structures and 3×3 shifted for energies, which are extrapolated from a Gaussian smearing of 0.2 eV. Each energy had a search for lower electronic states. rev-vdW-DF2's also tested for a magnet, and the other methods have spin only where it found one. In a bond or a structure the slab's atoms are marked (s) and the layer's (l), and z is from the slab's highest atom under the layer alone. Atoms count as bonded within 1.22 times the sum of their covalent radii plus 0.1 Å, and hollows of different stacking aren't told apart. Wavenumbers are with the slab held still, so by the reduced mass the stretch of a bond to one of its atoms is too low, by up to about half where that atom is much the lighter. The layer is held still too, so the stretch of a heavy atom's bond to one of its light atoms can be several times too low. The layer's copies are spectators, and whatever the equation names is added to them. Every structure has that same count, which stay whole on the slab but are arranged anew, and its energy is taken against the layer alone, as its own search arranged it, which needn't be the lowest way. What is added can squeeze the spectators into the rest of a small cell, which can cost more than on a wide face at this coverage. Only a metal atom that is added, bare or in a complex, may bond to spectators, and not if one of its ligands is their like. Any other bond to one counts as another species, and so as another step. Whether such a layer would form, or last at a process's temperature, isn't tested here.", "the_layer_alone_in_rev-vdW-DF2": {"copies_by_their_bonds": {"I to 1 Nb and 1 Si": 6, "I to 1 Si": 2}}, "known_errors": ["Against 9 binding energies of H, O and small molecules on Ru, Rh and Ir, derived from measurements, the mean absolute error was 0.33 eV (29% of the mean size) in rev-vdW-DF2, 0.49 (43%) in r²SCAN+rVV10, 0.33 (29%) in optB88-vdW and 0.29 (25%) in RPBE. In rev-vdW-DF2, all of them were too strong. RPBE's error is mostly that of NH₃ and two alkanes, which it binds too weakly or not at all. In rev-vdW-DF2, 7 differences between them of over 0.2 eV (0.61 on average) were 25% off, and 100% had the right sign. So rev-vdW-DF2 missed our pass mark (0.2 eV and 25%, with differences under 50% off and 85% right in sign). Trends between faces are barely tested. No measured case had a halogen, a precursor or a large ligand, or was on Mo or a compound.", "That check is of clean faces. Among spectators only two values were checked, water's binding among O on Ru and CO's barrier to burning among O on Rh (with 0.44 of a layer, against the measured 0.5), and the mean absolute error was 0.18 eV (20% of the mean size) in rev-vdW-DF2, 0.33 (37%) in r²SCAN+rVV10, 0.18 (21%) in optB88-vdW and 0.27 (30%) in RPBE. These are too few for a pass.", "A lower arrangement may exist. A fragment that is no step's reactant has seldom had such a start.", "Of 161 random states and tops on covered faces, a search twice as long from another seed found one lower by over 0.1 eV for 29 (18%), by 1.12 eV at most, and only a higher one for 25. It found one for 1 of the 2 that had none.", "In 14 random cases with no spin in the narrower cells, VASP's r²SCAN+rVV10 gave the saddles' heights over their two ends within 0.008 eV of this program's on average (1.0% of their mean size), and 0.04 eV at worst."], "search": "The learned potential PET-MAD relaxed 56 starts, and then 32 changes to the lowest. Some were set aside, as it bonded to a spectator (6 starts); it broke up (3 starts); a spectator rose out of contact with the slab (2 starts). Another learned potential relaxed the lowest again. DFT relaxed 5 of the proposed structures.", "reaction": "SiH4(g) + HCl(g) → SiH2Cl* + 1.5 H2(g)", "its_energy_eV": {"covered": {"rev-vdW-DF2": -1.4, "r²SCAN+rVV10": -1.44, "optB88-vdW": -1.49, "RPBE": -0.63, "range": "0.86 eV, 69% of their mean size (0.09 eV without RPBE)", "signs": "agree"}, "clean": {"rev-vdW-DF2": -1.79, "r²SCAN+rVV10": -1.85, "optB88-vdW": -1.6, "RPBE": -1.02}}, "rise_from_the_clean_face_eV": {"rev-vdW-DF2": 0.39, "r²SCAN+rVV10": 0.4, "optB88-vdW": 0.11, "RPBE": 0.4, "range": "0.29 eV, 89% of their mean size (0.29 eV without RPBE)", "signs": "agree"}, "in_rev-vdW-DF2": {"bonded": "Si to 1 Si", "bonded_on_the_clean_face": "Si to 2 Nb and 2 Si; H to 1 Nb (×2)", "bonds_to_the_slab_Å": {"Si1–Si(s)": [2.36]}, "own_bonds_Å": {"Si1–H2": 1.49, "Si1–H3": 1.49, "Si1–Cl4": 2.09}, "bader_charge_e": -0.08, "bader_charges_e": {"Si1": 1.96, "H2": -0.63, "H3": -0.65, "Cl4": -0.76}, "work_function_eV": {"the_layer_alone": 4.75, "with_it": 4.92}, "wavenumbers_cm-1": "40 47 102 129 280 428 494 645 747 888 2134 2151", "to_the_nearest_spectators_Å": ["H3–I(l) 3.13", "H2–I(l) 3.28", "Si1–I(l) 3.82"], "structure_Å": "Si1 0.00 0.00 2.19; H2 -1.25 -0.73 2.54; H3 1.16 -0.92 2.38; Cl4 0.25 1.56 3.54; Si(s) -0.16 0.85 -0.01; I(l) 4.11 -0.53 1.39; I(l) -3.03 -3.48 2.42; I(l) -3.25 1.98 1.83"}, "run_times": ["a search for a fragment's layers with the learned potential PET-MAD (103 atoms): 1,825 s on 16 vCPUs (AMD EPYC).", "anneals by molecular dynamics, and relaxations with a learned potential, and not DFT (95 atoms): 102 s on one shared H100.", "relaxations with a learned potential, and not DFT, 2 runs (95 to 99 atoms): 1 s each on one shared H100.", "rev-vdW-DF2 relaxation of a slab in our DFT code, 10 runs (95 to 99 atoms): 54 to 183 s each on 16 vCPUs (AMD EPYC).", "rev-vdW-DF2 single point on a slab in our DFT code, with a search for lower electronic states, 4 runs (95 to 99 atoms): 25 to 417 s each on 16 vCPUs (AMD EPYC).", "a search for a fragment's poses with the learned potential PET-MAD (91 atoms): 195 s on 16 vCPUs (AMD EPYC).", "a search for a fragment's poses among spectators with the learned potential PET-MAD (99 atoms): 291 s on 16 vCPUs (AMD EPYC).", "r²SCAN+rVV10 single point on a slab in our DFT code, with a search for lower electronic states, 2 runs (95 to 99 atoms): 170 to 324 s each on 16 vCPUs (AMD EPYC, Intel Xeon).", "optB88-vdW single point on a slab in our DFT code, with a search for lower electronic states, 2 runs (95 to 99 atoms): 64 to 76 s each on 16 vCPUs (AMD EPYC).", "RPBE single point on a slab in our DFT code, with a search for lower electronic states, 2 runs (95 to 99 atoms): 53 to 64 s each on 16 vCPUs (AMD EPYC).", "rev-vdW-DF2 force constants of an adsorbate by finite differences in our DFT code (99 atoms): 705 s on 16 vCPUs (AMD EPYC)."]}